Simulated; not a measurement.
{"formula": "YIr2Si2", "space_group": "P4/nmm", "property": "Mössbauer parameters", "of": {"nucleus": "193Ir"}, "method": {"name": "r²SCAN", "program": "dft", "known_error": "These runs use's own PAW data, which differ from the ground state's."}, "notes": ["Spin–orbit coupling is left out, which can move the gradients at and beside Ir. In our tests it moved some heavy elements' by next to nothing, and Bi's in Bi₂Se₃ by over half.", "The remaining notes are on the crystal's structure and ground state.", "A real form can lie above another if it is made at high pressure or temperature. DFT can also misrank two forms, as r²SCAN puts rutile above anatase, and hcp Co above bcc."], "caution": "Some of these results are doubtful; see the notes after them.", "structure": {"origin_choice": 2, "cell": {"a": 4.108, "c": 9.819}, "sites": [["Y", "2c", 0.25, 0.25, 0.2541], ["Ir", "2a", 0.75, 0.25, 0], ["Ir", "2c", 0.25, 0.25, 0.6288], ["Si", "2b", 0.75, 0.25, 0.5], ["Si", "2c", 0.25, 0.25, 0.8696]], "relaxed_in": "r²SCAN", "starting_structure": "a measured one from the Crystallography Open Database"}, "values": {"sites": {"Ir1": {"isomer_shift_mm_per_s": 0.01, "quadrupole_splitting_mm_per_s": 1.87, "Vzz_1e21_V_per_m2": 12.2, "asymmetry": 0, "Vzz_axis": "along c"}, "Ir2": {"isomer_shift_mm_per_s": 1.43, "quadrupole_splitting_mm_per_s": -0.25}}, "mean_isomer_shift_mm_per_s": 0.72}, "ground_state": {"method": "r²SCAN", "program": "dft", "energy_above_hull_meV_per_atom": 28, "magnetic_order": "none"}, "notes_on_the_results": {"notes": ["The parameters are for atoms at rest. Velocities are for the γ ray of 73 keV. The splitting has the sign of eQVzz, for the ground level's tabulated quadrupole moment Q of +751 mb (Stone, IAEA, INDC(NDS)-0833, 2021). A site's number counts its element's sites in the structure's order.", "At Ir2, a coarser mesh of k-points changes the quadrupole splitting by 0.07 mm/s.", "So its gradient, in 10²¹ V/m², isn't given as a value: Vzz = −1.59 along c (towards a neighbouring Si) and η = 0.", "By Löwdin's projections in the DFT code, Ir1's d orbitals hold 8.11 electrons, and dxy + dx²−y² − (dxz + dyz)/2 − dz² is −0.20, with z along the axis of Vzz; Ir2's d orbitals hold 8.17 electrons, and dxy + dx²−y² − (dxz + dyz)/2 − dz² is −0.02, with z along the axis of Vzz. These counts move charge from anions to cations, so they compare only between sites with like neighbours, and to about 0.03 electron. A positive imbalance makes Vzz more positive, but uneven p orbitals, which aren't counted, often outweigh it.", "The isomer shift is against Ir metal, from the density at the nucleus by a straight line that is fitted to the measured shifts of 7 sites. So few sites make the known error itself unsure, and five of them are complex ions, which we calculated in salts of our own choice.", "The remaining notes are on the crystal's structure and ground state.", "The crystal lies 28 meV per atom above another structure of this formula, one from the Materials Project in space group I4/mmm."]}, "run_times": {"this_property": ["r²SCAN single point with electric field gradients (10 atoms, 2,352 k-points): 53 s on 4 vCPUs (Intel Xeon).", "r²SCAN single point with electric field gradients on a coarser k-mesh as a check (10 atoms, 1,152 k-points): 26 s on 4 vCPUs (Intel Xeon).", "r²SCAN single point (10 atoms, 576 k-points): 16 s on 4 vCPUs (AMD EPYC).", "Together these used 6.3 vCPU-minutes."]}}